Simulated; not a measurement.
{"formula": "LaCo2Ga9", "space_group": "P6/mmm", "property": "plasma frequency and Fermi velocity", "method": {"name": "r²SCAN", "program": "The DFT code and BoltzTraP2 26.3.1", "known_error": "In our tests on 28 metals, its plasma frequencies missed the measured ones by 13% in the median and were mostly too high, most of all in the magnets Fe and FeSn, at 1.7 and 2.6 times the measured."}, "notes": ["BoltzTraP2 interpolated the bands from 594 irreducible k-points. The sums over the Fermi surface are at 300 K, without spin–orbit coupling. The plasma frequency is Drude's, unscreened. All electrons are taken to have one mean free path λ, which isn't calculated. Correlations that make electrons heavier are left out.", "The remaining notes are on the crystal's structure and ground state.", "r²SCAN puts the magnetic metals Cr, Fe and Co too low in energy beside many of their compounds, so one that has been made can seem unstable, most of all where that element is among its competing phases."], "values": {"plasma_frequency_eV": 2.15, "rms_fermi_velocity_1e5_m_per_s": 3.13, "resistivity_times_mean_free_path_1e-16_ohm_m2": 40.0, "lowest_plasma_frequency_eV": 2.05, "highest_plasma_frequency_eV": 2.19, "resistivity_times_mean_free_path_along_best_axis_1e-16_ohm_m2": 38.3, "resistivity_times_mean_free_path_along_worst_axis_1e-16_ohm_m2": 44.0}, "structure": {"cell": {"a": 7.781, "c": 3.858}, "sites": [["La", "1a", 0, 0, 0], ["Co", "2c", "1/3", "2/3", 0], ["Ga", "3f", 0.5, 0, 0], ["Ga", "6m", 0.2083, 0.4166, 0.5]], "relaxed_in": "r²SCAN", "starting_structure": "a calculated one from the Alexandria database"}, "ground_state": {"method": "r²SCAN", "program": "dft", "energy_above_hull_meV_per_atom": 41, "magnetic_order": "none"}, "notes_on_the_results": {"notes": ["The plasma frequency is 2.19 eV in the ab plane and 2.05 along c, with a root mean square of 2.15. On their own k-mesh, these sums have 0.30 states per eV and atom at the Fermi level.", "The resistivity times λ is 38.3 × 10⁻¹⁶ Ω m² in the ab plane and 44.0 along c, with a harmonic mean of 40.0."]}, "run_times": {"this_property": ["r²SCAN single point with band energies (12 atoms, 250 k-points, bands at 49 k-points): 21 s on 4 vCPUs (AMD EPYC).", "r²SCAN single point with band energies, 6 runs (12 atoms, 250 k-points): from 11 s (bands at 108 k-points) to 25 s (bands at 320 k-points) on 16 vCPUs (AMD EPYC), summing to 1.7 min.", "BoltzTraP2, band interpolation and Boltzmann transport, 4 runs (12 atoms): from 6 s (9 bands, 49 irreducible k-points) to 12 s (8 bands, 594 irreducible k-points) on 4 vCPUs (AMD EPYC), summing to 31 s.", "Together these used 31 vCPU-minutes."]}}